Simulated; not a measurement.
{"formula": "Ca2Pt7AlSi3", "space_group": "I-4m2", "property": "electric field gradients and quadrupole couplings", "method": {"name": "r²SCAN", "program": "dft", "known_error": "These runs use's own PAW data, which differ from the ground state's."}, "notes": ["The gradients are for atoms at rest. Vzz is the tensor's principal value of largest size. A coupling is the size of eQVzz/h, for the isotope's tabulated quadrupole moment Q (Stone, IAEA, INDC(NDS)-0833, 2021). A site's number counts its element's sites in the structure's order.", "Spin–orbit coupling is left out, which can move the gradients at and beside Pt. In our tests it moved some heavy elements' by next to nothing, and Bi's in Bi₂Se₃ by over half."], "caution": "Some of these results are doubtful; see the notes after them.", "structure": {"cell": {"a": 4.015, "c": 27.534}, "sites": [["Ca", "4e", 0, 0, 0.3371], ["Pt", "2a", 0, 0, 0], ["Pt", "4e", 0, 0, 0.2057], ["Pt", "4f", 0, 0.5, 0.0709], ["Pt", "4f", 0, 0.5, 0.5708], ["Al", "2b", 0, 0, 0.5], ["Si", "2c", 0, 0.5, 0.25], ["Si", "4e", 0, 0, 0.1193]], "relaxed_in": "r²SCAN", "starting_structure": "a calculated one, made by putting other elements into a structure from the Materials Project or the Crystallography Open Database and relaxing it with the learned potential PET-OMat"}, "values": {"sites": {"Ca": {"Vzz_1e21_V_per_m2": -0.74, "asymmetry": 0.99, "isotope": "43Ca", "quadrupole_coupling_size_MHz": 0.734, "highest_NQR_line_MHz": 0.141}, "Pt1": {"Vzz_1e21_V_per_m2": -11.0, "asymmetry": 0.0, "Vzz_axis": "along c"}, "Pt2": {"Vzz_1e21_V_per_m2": 28.3, "asymmetry": 0.47, "Vzz_axis": "at right angles to c"}, "Pt3": {"Vzz_1e21_V_per_m2": -6.98, "asymmetry": 0.21, "Vzz_axis": "at right angles to c"}, "Pt4": {"Vzz_1e21_V_per_m2": -8.99, "asymmetry": 0.01, "Vzz_axis": "at right angles to c"}, "Al": {"Vzz_1e21_V_per_m2": 0.16, "asymmetry": 0.0, "isotope": "27Al", "quadrupole_coupling_size_MHz": 0.566, "highest_NQR_line_MHz": 0.17}, "Si1": {"Vzz_1e21_V_per_m2": 0.82, "asymmetry": 0.0}, "Si2": {"Vzz_1e21_V_per_m2": -1.85, "asymmetry": 0.22}}}, "ground_state": {"method": "r²SCAN", "program": "dft", "energy_above_hull_meV_per_atom": 44, "magnetic_order": "none"}, "notes_on_the_results": {"notes": ["At Pt3, a coarser mesh of k-points changes the gradient by 5%.", "By Löwdin's projections in the DFT code, Pt1's d orbitals hold 9.10 electrons, and dxy + dx²−y² − (dxz + dyz)/2 − dz² is −0.04, with z along the axis of Vzz; Pt2's d orbitals hold 9.06 electrons, and dxy + dx²−y² − (dxz + dyz)/2 − dz² is −0.25, with z along the axis of Vzz; Pt4's d orbitals hold 8.98 electrons, and dxy + dx²−y² − (dxz + dyz)/2 − dz² is +0.10, with z along the axis of Vzz. These counts move charge from anions to cations, so they compare only between sites with like neighbours, and to about 0.03 electron. A positive imbalance makes Vzz more positive, but uneven p orbitals, which aren't counted, often outweigh it.", "The gradient at Pt1, Pt2, Pt3 and Pt4 is what is left of large parts that cancel.", "At Ca, Al, Si1 and Si2, a coarser mesh of k-points may change the gradient by up to a quarter, or by 0.04 × 10²¹ V/m² where it is small.", "We haven't compared a gradient at Pt1, Pt2, Pt3 and Pt4 with measurement, so the known error doesn't cover it.", "Where the asymmetry is near 1, Vzz's sign and axis say little."]}, "run_times": {"this_property": ["r²SCAN single point with electric field gradients (13 atoms, 1,024 k-points): 2.1 min on 4 vCPUs (Intel Xeon).", "r²SCAN single point with electric field gradients on a coarser k-mesh as a check (13 atoms, 400 k-points): 44 s on 4 vCPUs (Intel Xeon).", "r²SCAN single point (13 atoms, 400 k-points): 49 s on 4 vCPUs (AMD EPYC).", "Together these used 15 vCPU-minutes."]}}